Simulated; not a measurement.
{"material": "amorphous SiO₂/largely crystalline HfO₂ with an oxide layer of 50% Li and 50% Lu", "family": "dipole layers between amorphous silica and largely crystalline hafnia", "design": {"dopant": "Li", "codopant": "Lu", "share": 50}, "added_cations_1e14_per_cm2": {"Li": 3.63, "Lu": 3.63}, "method": "Learned potentials made this structure. NEP89 quenched the two films, and PET-MAD relaxed them, and then, with every mass set to 25 u, melted the middle of the stack at 5000 K, held it at 3200 K for 4.5 ps, cooled it to 1400 K in 9 ps and then to 100 K, and relaxed it. r²SCAN at 500 eV (PAW, Γ point, dipole correction) then relaxed it for up to 12 steps, towards 0.12 eV/Å. Atoms tagged 0 stayed where the potentials put them, and those tagged 2 moved as one body. The undoped stacks' and crystalline oxides' values were calculated beforehand in the DFT code, with the same PAW files. A threshold shift is the vacuum step of a blank, which is the same stack with a layer of HfO₂, less this stack's.", "check_against_measurements": "This method missed its check: for six elements, differences between mean shifts were 0.32 V off, where 0.25 was allowed and predicting no change gives 0.44. That supports a large change's direction, and not its size. The other quantities are unchecked. No measured shift was compared for Li. No measured shift was compared for Lu.", "limits": "There is no silicon channel, gate metal or fixed charge, and the layer was put at the interface by hand. The potentials have no explicit long-range electrostatics. PET-MAD's energies favour large dipoles more than r²SCAN's do, so it probably exaggerates differences between layers. The slab's free faces can set its gap. The melt's height is fixed by an assumed volume for each oxide, which the added thickness mostly repeats.", "note": "This is one small glass. Its step scatters from glass to glass by 0.6 to 1.2 V, depending on the layer, so only the mean of many is a prediction. A state's shares are as the DFT code divides it among the atoms, and another division would give other shares.", "zero_of_the_shifts": "The blank only adds HfO₂ to HfO₂, which should shift nothing, yet its vacuum step lies 0.26 ± 0.05 V from that of the stack with no layer, for an unknown cause. So the zero of these shifts is unsure by about that much, and those from the blank were mostly more negative than the measured ones.", "threshold_shift_of_all_cells_V": {"mean": -0.632, "standard_error": 0.084, "cells": 128, "mean_from_the_stack_with_no_layer": -0.367}, "r2SCAN": {"vacuum_step_hafnia_less_silica_eV": 0.293, "slab_gap_eV": 3.867, "highest_filled_state_shares": {"O": 0.95, "Si": 0.0, "Hf": 0.05, "Li": 0.0, "Lu": 0.0}, "lowest_empty_state_shares": {"O": 0.69, "Si": 0.25, "Hf": 0.01, "Li": 0.03, "Lu": 0.02}, "threshold_shift_V": -1.631, "largest_force_left_eV_per_angstrom": 0.116, "dopants": {"Li": {"effective_coordination_number": 3.09, "oxygen_bond_angstrom": 1.869, "share_of_its_oxygens_on_Si": 0.46, "share_of_its_oxygens_on_Hf": 0.77}, "Lu": {"effective_coordination_number": 5.05, "oxygen_bond_angstrom": 2.169, "share_of_its_oxygens_on_Si": 0.56, "share_of_its_oxygens_on_Hf": 0.5}}, "Si_O_Si_bridges": 40, "oxygens_on_one_Si": 16, "O_O_bonds": 0}, "structure_from_the_learned_potentials": {"cell_angstrom": [10.5, 10.5, 28.0], "elements": "O Si O O O O Si O O O Si O O O Si O O Si O Si O Si O O O Si O Si Si O Si Si O O O O Si O O O O O Si O O O O O Si Si Si Si O O O O O O O O Si O O Si Si Si O O Si O Si O Hf O O O Hf Hf Hf O O O Hf Hf O O O Hf Hf O O Hf O O O O Hf O O Hf Hf Hf O O O O O O Hf O Hf O O O O O Hf O Hf Hf O Hf O Hf O O O O O O Hf O Hf O O O O O Hf Hf O O O O O Li O O O O Li O Lu Li Lu Li Lu O Lu O", "tags": "1010111101100101101110101000101111011100001000010010101001000001011011002222222111221221121211111221122211222111212121212121212122112212121112111111111111111111", "positions_angstrom": [[6.95, 3.538, 16.831], [9.276, 6.598, 8.745], [1.412, 0.352, 10.725], [2.996, 5.014, 5.028], [9.399, 1.599, 10.529], [10.112, 7.888, 11.743], [1.385, 1.946, 14.064], [0.201, 1.82, 12.899], [1.563, 6.036, 6.759], [8.806, 6.217, 10.247], [0.372, 1.562, 11.271], [9.256, 2.443, 7.313], [2.486, 1.594, 8.753], [5.161, 7.757, 13.581], [8.118, 1.306, 7.202], [8.401, 9.812, 10.639], [2.912, 4.476, 9.885], [5.619, 5.34, 8.299], [4.039, 0.646, 10.9], [2.863, 0.431, 9.836], [2.033, 0.458, 13.895], [3.418, 9.474, 7.282], [4.005, 5.243, 12.164], [8.483, 7.932, 8.227], [9.755, 9.963, 13.084], [4.455, 5.193, 5.731], [5.246, 6.572, 5.369], [1.819, 4.564, 6.096], [3.705, 7.463, 14.261], [4.248, 5.209, 7.389], [5.182, 1.492, 11.704], [1.329, 4.134, 9.984], [0.73, 5.467, 10.837], [2.524, 3.045, 14.068], [0.328, 7.123, 8.692], [7.743, 6.405, 14.74], [8.891, 9.051, 12.038], [4.858, 3.025, 11.228], [0.644, 3.569, 8.6], [4.739, 2.2, 7.445], [10.146, 8.079, 6.318], [4.772, 8.794, 6.707], [9.064, 5.565, 14.41], [6.522, 4.073, 7.78], [7.016, 1.912, 6.168], [3.622, 9.763, 8.885], [6.17, 6.789, 7.827], [6.704, 1.221, 11.146], [5.922, 2.996, 6.689], [5.887, 7.631, 6.454], [7.946, 0.854, 10.187], [8.675, 8.676, 6.801], [1.768, 9.674, 18.593], [8.685, 10.321, 6.85], [1.194, 2.914, 10.984], [0.257, 4.085, 5.993], [2.465, 3.141, 6.617], [9.454, 5.596, 12.806], [2.119, 8.528, 7.136], [7.323, 1.287, 8.616], [10.026, 3.853, 7.446], [3.101, 0.407, 6.549], [5.366, 3.873, 5.429], [9.908, 6.275, 11.45], [0.922, 7.451, 7.198], [7.375, 3.261, 15.244], [2.444, 7.233, 13.224], [9.201, 5.213, 7.846], [4.285, 4.456, 10.803], [5.365, 5.287, 9.886], [3.167, 1.871, 7.297], [7.318, 8.254, 5.964], [9.687, 2.419, 21.442], [8.332, 9.423, 22.902], [3.081, 5.919, 22.912], [8.331, 5.919, 22.904], [9.699, 5.918, 21.435], [7.03, 4.166, 22.541], [9.699, 9.42, 21.434], [4.077, 7.91, 17.344], [4.296, 9.45, 19.335], [6.972, 9.325, 19.004], [1.785, 7.669, 22.542], [7.036, 7.67, 22.534], [1.382, 4.489, 17.593], [8.273, 0.683, 20.952], [5.882, 2.421, 22.97], [0.23, 2.565, 17.545], [7.896, 7.525, 18.776], [3.023, 4.162, 20.961], [9.255, 7.651, 17.34], [1.777, 0.671, 22.549], [7.605, 8.39, 12.73], [6.732, 0.682, 17.388], [9.39, 5.873, 19.249], [4.262, 3.964, 17.229], [0.157, 9.182, 17.623], [0.629, 2.419, 22.972], [5.552, 4.167, 21.157], [5.445, 9.468, 17.6], [2.938, 3.958, 18.801], [4.447, 5.92, 21.44], [0.303, 4.167, 21.159], [5.891, 5.924, 22.962], [10.33, 6.018, 15.296], [7.918, 1.734, 15.033], [3.036, 7.671, 20.958], [5.551, 0.673, 21.158], [4.435, 2.421, 21.449], [0.362, 9.489, 15.613], [9.484, 0.438, 15.008], [6.948, 2.418, 19.171], [5.892, 9.418, 22.964], [5.574, 9.602, 15.5], [5.562, 7.671, 21.146], [9.63, 0.667, 17.25], [7.03, 0.672, 22.541], [9.498, 2.387, 19.241], [4.446, 9.421, 21.442], [6.863, 8.174, 14.798], [3.073, 2.422, 22.93], [2.874, 7.993, 18.884], [8.274, 4.16, 20.953], [8.03, 4.106, 18.818], [0.64, 5.923, 22.966], [9.474, 9.466, 19.29], [3.081, 9.422, 22.914], [4.284, 2.484, 19.354], [0.303, 0.674, 21.158], [3.022, 0.683, 20.963], [5.44, 2.307, 17.739], [4.014, 6.139, 15.202], [1.778, 4.166, 22.548], [8.324, 2.421, 22.921], [6.582, 7.727, 16.969], [0.314, 7.67, 21.149], [0.504, 1.988, 15.459], [8.287, 7.672, 20.948], [8.145, 0.633, 18.851], [10.44, 5.904, 17.314], [8.672, 4.036, 14.682], [0.639, 9.417, 22.965], [6.805, 5.75, 18.709], [3.79, 5.92, 19.138], [4.253, 0.834, 16.949], [2.815, 0.688, 19.086], [1.788, 2.245, 18.622], [8.155, 9.572, 15.28], [3.1, 8.816, 14.94], [6.013, 3.58, 14.463], [2.372, 6.108, 11.867], [9.39, 4.107, 17.319], [4.159, 4.322, 14.101], [6.056, 7.583, 12.002], [1.243, 8.948, 13.794], [6.864, 0.386, 15.577], [5.088, 6.037, 17.296], [5.028, 1.167, 13.246], [3.971, 0.291, 14.876], [1.257, 7.329, 17.826]]}, "structure_after_r2SCAN": {"cell_angstrom": [10.5, 10.5, 28.0], "elements": "O Si O O O O Si O O O Si O O O Si O O Si O Si O Si O O O Si O Si Si O Si Si O O O O Si O O O O O Si O O O O O Si Si Si Si O O O O O O O O Si O O Si Si Si O O Si O Si O Hf O O O Hf Hf Hf O O O Hf Hf O O O Hf Hf O O Hf O O O O Hf O O Hf Hf Hf O O O O O O Hf O Hf O O O O O Hf O Hf Hf O Hf O Hf O O O O O O Hf O Hf O O O O O Hf Hf O O O O O Li O O O O Li O Lu Li Lu Li Lu O Lu O", "tags": "1010111101100101101110101000101111011100001000010010101001000001011011002222222111221221121211111221122211222111212121212121212122112212121112111111111111111111", "positions_angstrom": [[6.902, 3.464, 16.5], [9.276, 6.598, 8.745], [1.351, 0.27, 10.629], [2.996, 5.014, 5.028], [9.352, 1.544, 10.434], [10.172, 7.817, 11.602], [1.315, 1.857, 13.871], [0.05, 1.776, 12.794], [1.563, 6.036, 6.759], [8.786, 6.185, 10.21], [0.304, 1.476, 11.187], [9.256, 2.443, 7.313], [2.486, 1.594, 8.753], [5.137, 7.64, 13.227], [8.118, 1.306, 7.202], [8.419, 9.704, 10.396], [2.942, 4.381, 9.87], [5.619, 5.34, 8.299], [3.972, 0.631, 10.919], [2.831, 0.41, 9.828], [1.941, 0.38, 13.589], [3.418, 9.474, 7.282], [4.01, 4.971, 12.18], [8.483, 7.932, 8.227], [9.696, 9.931, 12.771], [4.455, 5.193, 5.731], [5.246, 6.572, 5.369], [1.819, 4.564, 6.096], [3.674, 7.369, 13.899], [4.248, 5.209, 7.389], [5.199, 1.46, 11.613], [1.361, 4.045, 9.973], [0.755, 5.396, 10.733], [2.445, 2.943, 13.849], [0.328, 7.123, 8.692], [7.722, 6.31, 14.502], [8.873, 8.937, 11.795], [5.045, 2.919, 10.89], [0.644, 3.569, 8.6], [4.739, 2.2, 7.445], [10.146, 8.079, 6.318], [4.772, 8.794, 6.707], [9.062, 5.492, 14.217], [6.522, 4.073, 7.78], [7.016, 1.912, 6.168], [3.622, 9.763, 8.885], [6.17, 6.789, 7.827], [6.704, 0.994, 11.146], [5.922, 2.996, 6.689], [5.887, 7.631, 6.454], [7.926, 0.76, 10.126], [8.675, 8.676, 6.801], [1.706, 9.63, 18.174], [8.685, 10.321, 6.85], [1.187, 2.806, 10.939], [0.257, 4.085, 5.993], [2.465, 3.141, 6.617], [9.462, 5.465, 12.634], [2.119, 8.528, 7.136], [7.323, 1.287, 8.616], [10.026, 3.853, 7.446], [3.101, 0.407, 6.549], [5.366, 3.873, 5.429], [9.953, 6.205, 11.351], [0.922, 7.451, 7.198], [7.385, 3.218, 14.926], [2.414, 7.137, 12.87], [9.201, 5.213, 7.846], [4.339, 4.344, 10.766], [5.343, 5.334, 9.885], [3.167, 1.871, 7.297], [7.318, 8.254, 5.964], [9.586, 2.34, 21.079], [8.231, 9.343, 22.54], [2.98, 5.839, 22.55], [8.231, 5.839, 22.541], [9.599, 5.838, 21.072], [6.929, 4.087, 22.178], [9.598, 9.34, 21.071], [3.994, 7.854, 17.006], [4.211, 9.402, 18.978], [6.883, 9.259, 18.65], [1.684, 7.589, 22.179], [6.936, 7.59, 22.171], [1.328, 4.399, 17.242], [8.172, 0.603, 20.589], [5.781, 2.341, 22.607], [0.163, 2.489, 17.274], [7.829, 7.461, 18.432], [2.922, 4.082, 20.598], [9.171, 7.565, 16.987], [1.676, 0.591, 22.186], [7.614, 8.203, 12.433], [6.654, 0.608, 17.005], [9.306, 5.811, 18.914], [4.184, 3.871, 16.723], [0.067, 9.101, 17.275], [0.528, 2.34, 22.609], [5.451, 4.087, 20.794], [5.366, 9.401, 17.26], [2.878, 3.889, 18.432], [4.346, 5.84, 21.077], [0.203, 4.087, 20.796], [5.791, 5.845, 22.599], [10.35, 6.01, 15.029], [7.859, 1.679, 14.684], [2.935, 7.592, 20.595], [5.45, 0.594, 20.795], [4.334, 2.341, 21.086], [0.272, 9.39, 15.274], [9.409, 0.38, 14.694], [6.858, 2.33, 18.817], [5.792, 9.338, 22.601], [5.484, 9.508, 15.145], [5.461, 7.591, 20.783], [9.528, 0.569, 16.924], [6.929, 0.592, 22.178], [9.396, 2.29, 18.906], [4.346, 9.341, 21.079], [6.802, 8.076, 14.5], [2.972, 2.342, 22.567], [2.789, 7.954, 18.535], [8.173, 4.08, 20.59], [7.94, 4.029, 18.478], [0.539, 5.843, 22.603], [9.376, 9.365, 18.933], [2.98, 9.342, 22.551], [4.23, 2.454, 18.962], [0.202, 0.594, 20.796], [2.921, 0.603, 20.6], [5.391, 2.232, 17.37], [3.969, 6.118, 14.926], [1.678, 4.087, 22.186], [8.223, 2.341, 22.558], [6.508, 7.658, 16.628], [0.213, 7.59, 20.786], [0.487, 1.856, 15.276], [8.186, 7.592, 20.585], [8.053, 0.55, 18.49], [10.384, 5.83, 17.034], [8.759, 3.95, 14.507], [0.538, 9.337, 22.602], [6.736, 5.679, 18.364], [3.725, 5.827, 18.771], [4.156, 0.753, 16.652], [2.754, 0.616, 18.714], [1.711, 2.195, 18.364], [8.062, 9.519, 14.893], [3.041, 8.72, 14.567], [6.116, 3.672, 14.076], [2.434, 5.858, 11.704], [9.34, 4.036, 17.036], [4.122, 4.129, 14.203], [6.155, 7.197, 11.768], [1.172, 8.837, 13.462], [6.746, 0.337, 15.146], [5.022, 5.994, 16.977], [4.983, 1.299, 13.175], [3.856, 0.204, 14.616], [1.168, 7.258, 17.554]]}, "run_times": ["melt and quench of 2 cells with the learned potential PET-MAD, 64 runs (160 atoms): 1,886 to 5,383 s each on 4 vCPUs (AMD EPYC, Intel Xeon).", "r²SCAN relaxation, 128 runs (160 atoms): 102 to 1,441 s each on 16 vCPUs (AMD EPYC, Intel Xeon).", "HSE06 single point, 4 runs (160 atoms): 375 to 519 s each on 16 vCPUs (AMD EPYC)."]}